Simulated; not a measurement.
{"formula": "AcCdBiO", "space_group": "P4/nmm", "property": "Bader charges", "method": {"name": "r²SCAN+rVV10, with Bader's analysis of the density", "program": "our DFT code", "known_error": "In our tests on over 100 crystals, our DFT code's and VASP's mean charges of an element differed by 0.01 e in the median, and by about 0.3 e at most, in perchlorates, where our DFT code's match a calculation with all the electrons."}, "notes": ["A Bader charge is not an oxidation state: in a salt it's usually smaller, and in an alloy it also counts how the atoms share the space.", "Our own script averages the atoms' charges, and gives any maximum of the density on a bond between two like atoms of a non-metal or metalloid to those atoms.", "The values leave out spin–orbit coupling.", "The remaining notes are on the crystal's structure and ground state.", "The ground state's two gaps alone don't show whether spin–orbit coupling has inverted the bands.", "Without spin–orbit coupling, the gap in r²SCAN+rVV10 of a compound of Pb, Bi or Po can be far wider than the real one, as it is in PbTe and Bi₂Te₃.", "With spin–orbit coupling a gap in r²SCAN+rVV10 is usually too narrow, unless the bands are inverted, so it needn't be nearer the real one than the gap without."], "values": {"mean_charges_e": {"Ac": 2.11, "Cd": 0.25, "Bi": -0.9, "O": -1.46}, "mean_basin_volumes_Å3": {"Ac": 24.3, "Cd": 22.4, "Bi": 38.1, "O": 15.0}}, "structure": {"origin_choice": 2, "cell": {"a": 4.466, "c": 10}, "sites": [["Ac", "2c", 0.25, 0.25, 0.3836], ["Cd", "2a", 0.75, 0.25, 0], ["Bi", "2c", 0.25, 0.25, 0.804], ["O", "2b", 0.75, 0.25, 0.5]], "relaxed_in": "r²SCAN+rVV10", "starting_structure": "a calculated one from the Alexandria database"}, "ground_state": {"method": "r²SCAN+rVV10", "program": "our DFT code", "energy_above_hull_meV_per_atom": 0, "magnetic_order": "none"}, "run_times": {"this_property": ["Our DFT code, r²SCAN+rVV10 single point with Bader charges (8 atoms, 196 k-points): 21 s on 4 vCPUs (Intel Xeon)."]}}